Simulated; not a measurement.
{"formula": "Sr16Cu8O23", "space_group": "P-1", "property": "Bader charges", "method": {"name": "r²SCAN+U (U = 3 eV on Cu), with Bader's analysis of the density", "program": "our DFT code", "known_error": "In our tests on over 100 crystals, our DFT code's and VASP's mean charges of an element differed by 0.01 e in the median, and by about 0.3 e at most, in perchlorates, where our DFT code's match a calculation with all the electrons."}, "notes": ["Sites are numbered by element in the order of the structure's list, and are given only where an element's atoms differ by 0.05 e or more.", "A Bader charge is not an oxidation state: in a salt it's usually smaller, and in an alloy it also counts how the atoms share the space.", "Our own script averages the atoms' charges, and gives any maximum of the density on a bond between two like atoms of a non-metal or metalloid to those atoms.", "The remaining notes are on the crystal's structure and ground state.", "In our tests on ten oxides and oxychlorides of divalent Cu, the gap in r²SCAN with a U missed measured ones by 0.4 eV on average, and was from 1.0 too narrow to 0.4 too wide.", "r²SCAN+U can choose the wrong magnetic order, or give one to a crystal that really has none."], "caution": "The crystal's structure or ground state is in some doubt; see the notes after the results.", "values": {"mean_charges_e": {"Sr": 1.55, "Cu": 0.82, "O": -1.36}, "charges_of_unlike_sites_e": {"Cu1": 0.93, "Cu2": 0.95, "Cu3": 0.45, "Cu4": 0.94, "O1": -1.3, "O2": -1.38, "O3": -1.39, "O4": -1.33, "O5": -1.39, "O6": -1.39, "O7": -1.31, "O8": -1.39, "O9": -1.39, "O10": -1.3, "O11": -1.39, "O12": -1.39}, "mean_basin_volumes_Å3": {"Sr": 16.4, "Cu": 13.1, "O": 14.3}}, "structure": {"cell": {"a": 6.855, "b": 10.116, "c": 11.225, "alpha": 106.46, "beta": 98.05, "gamma": 106.12}, "sites": [["Sr", "2i", 0.0304, 0.741, 0.3745], ["Sr", "2i", 0.0922, 0.3862, 0.3776], ["Sr", "2i", 0.1549, 0.863, 0.1252], ["Sr", "2i", 0.2056, 0.5095, 0.1283], ["Sr", "2i", 0.2824, 0.9918, 0.8741], ["Sr", "2i", 0.3409, 0.6419, 0.8713], ["Sr", "2i", 0.4057, 0.1138, 0.6258], ["Sr", "2i", 0.4652, 0.7615, 0.6227], ["Cu", "2i", 0.0672, 0.0658, 0.3766], ["Cu", "2i", 0.1869, 0.1861, 0.1256], ["Cu", "2i", 0.3223, 0.321, 0.8793], ["Cu", "2i", 0.4397, 0.4383, 0.6274], ["O", "1a", 0, 0, 0], ["O", "2i", 0.0478, 0.7373, 0.874], ["O", "2i", 0.1049, 0.4034, 0.8848], ["O", "2i", 0.1149, 0.1154, 0.7452], ["O", "2i", 0.1686, 0.8555, 0.622], ["O", "2i", 0.2054, 0.5158, 0.6256], ["O", "2i", 0.2541, 0.2521, 0.5024], ["O", "2i", 0.3023, 0.9859, 0.3756], ["O", "2i", 0.3253, 0.6392, 0.3726], ["O", "2i", 0.3734, 0.374, 0.2479], ["O", "2i", 0.4188, 0.1064, 0.1256], ["O", "2i", 0.4449, 0.7459, 0.1152]], "relaxed_in": "r²SCAN+U (U = 3 eV on Cu)", "starting_structure": "a calculated one from the Materials Project"}, "ground_state": {"method": "r²SCAN+U", "program": "our DFT code", "energy_above_hull_meV_per_atom": 13, "magnetic_order": "antiferromagnetic"}, "notes_on_the_results": {"notes": ["The remaining notes are on the crystal's structure and ground state.", "The lowest calculated mixture of competing phases rests on the fitted energy of Cu, with which that metal's compounds are usually off by 0.1 eV for each of its atoms, and seldom by over 0.3. Alloys and other metal-rich compounds of Cu are left out in r²SCAN+U, and one of them might lower the mixture."]}, "run_times": {"this_property": ["Our DFT code, r²SCAN+U single point with Bader charges (47 atoms, 72 k-points, spin-polarised): 7.4 min on 16 vCPUs (AMD EPYC)."]}}